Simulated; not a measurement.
{"formula": "Sr2CaPd", "space_group": "Pnma", "property": "relaxed structure and formation energy", "method": {"name": "r²SCAN", "program": "dft", "known_error": "On alloys and other crystals with few anions or none in our tests, it missed measured formation enthalpies by 0.05 eV per atom and volumes by 1.5% on average. Its competing phases and elements may have used any of our builds. Put on one zero, their energies agreed within 0.13 meV per atom in nine of ten, but about one magnetic run in fifty ended in another state."}, "notes": ["A learned potential took the relaxation's first steps, and DFT finished it. No distortion of lower symmetry was looked for, except any that an order of spins or orbitals brings, so the crystal may be unstable against one.", "The hull is built from a list of measured and predicted phases of these elements, in the same method. Most of those were relaxed by a learned potential and then loosely by DFT, which in a few left the potential's cell as it was.", "In our tests the cohesive energies of 22 transition metals missed by 0.4 eV per atom on average, and a compound carries its elements' errors in proportion.", "The states at the Fermi level are averaged over about 0.1 eV.", "The formation energy is relative to fcc Sr (ferromagnetic in r²SCAN, unlike the real metal; the moments lower that metal by about 8 meV per Sr atom), fcc Ca and fcc Pd (ferromagnetic in r²SCAN, unlike the real metal; the moments lower that metal by about 10 meV per Pd atom).", "Our list of phases has no other structure of this formula, so none was compared."], "values": {"formation_energy_eV_per_atom": -0.367, "energy_above_hull_meV_per_atom": 20, "cohesive_energy_eV_per_atom": 2.81, "band_gap_eV": 0.0, "states_at_fermi_level_per_eV_per_atom": 0.6, "unenhanced_sommerfeld_coefficient_mJ_per_K2_per_mol_of_atoms": 1.41, "density_g_per_cm3": 3.63, "volume_Å3_per_atom": 36.75, "magnetic_order": "none", "dimensions_of_bonding": 3, "is_polar": false, "nearest_neighbours_Å": {"Ca–Pd": 2.9, "Sr–Pd": 3.19}, "neighbours": {"Sr": "3 Pd (1 at 3.19, 1 at 3.27 and 1 at 3.64 Å), 6 Sr at 3.74 to 4.12 Å and 3 Ca (1 at 3.94, 1 at 4.01 and 1 at 4.05 Å)", "Ca": "2 Pd at 2.90 and 2.93 Å (146° apart) and 6 Sr (2 at 3.94, 2 at 4.01 and 2 at 4.05 Å)", "Pd": "2 Ca at 2.90 and 2.93 Å and 6 Sr (2 at 3.19, 2 at 3.27 and 2 at 3.64 Å)"}, "lowest_mixture_of_other_formulas": [{"formula": "Sr4Pd", "space_group": "I4/mmm", "share_of_atoms": 0.5, "formation_energy_eV_per_atom": -0.294, "structure_is_from": "OQMD"}, {"formula": "Ca7Pd3", "space_group": "Pnma", "share_of_atoms": 0.357, "formation_energy_eV_per_atom": -0.503, "structure_is_by_analogy": true}, {"formula": "Sr7Pd3", "space_group": "Pnma", "share_of_atoms": 0.143, "formation_energy_eV_per_atom": -0.425, "structure_is_by_analogy": true}], "energy_above_that_mixture_meV_per_atom": 20}, "structure": {"cell": {"a": 7.967, "b": 10.418, "c": 7.084}, "sites": [["Sr", "8d", 0.1697, 0.0703, 0.1749], ["Ca", "4c", 0.052, 0.25, 0.664], ["Pd", "4c", 0.3747, 0.25, 0.4743]], "relaxed_in": "r²SCAN", "before_relaxation": {"source": "a calculated one from the Alexandria database", "space_group": "Pnma", "cell": {"a": 8.002, "b": 10.34, "c": 7.069}, "sites": [["Sr", "8d", 0.1719, 0.068, 0.1717], ["Ca", "4c", 0.0491, 0.25, 0.6595], ["Pd", "4c", 0.3753, 0.25, 0.4725]]}}, "notes_on_the_results": {"notes": ["The relaxed crystal is itself among the listed phases, one from Alexandria.", "No moments survive from a start with parallel spins."]}, "run_times": {"relaxation_and_ground_state": ["The learned potential PET-MAD, first guess at the structure, which DFT may not use (16 atoms): 18 s on 4 vCPUs (Intel Xeon).", "r²SCAN single point, 3 runs (16 atoms): from 38 s (72 k-points, light settings) to 2.4 min (24 k-points, spin-polarised) on 4 vCPUs, summing to 3.8 min.", "r²SCAN relaxation, 2 runs (16 atoms): 35 s (160 k-points, 3 steps) and 85 s (72 k-points, 5 steps) on 4 vCPUs.", "r²SCAN single point with band energies (16 atoms, 72 k-points, bands at 107 k-points): 78 s on 4 vCPUs (AMD EPYC).", "Together these used 29 vCPU-minutes."]}}